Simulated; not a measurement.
{"material": "Cmcm ScSi(111) on Fm-3m Co(111)", "family": "joints between two conductors", "design": {"substrate": "Co Fm-3m", "film": "ScSi", "fit": 1}, "method": "One abrupt interface between two stoichiometric slabs in vacuum, at 0 K, with the film strained to the substrate. Indices are on the axes of each space group's standard setting. Each crystal was relaxed beforehand in r²SCAN+rVV10 in VASP. The learned potential PET-MAD ranked its faces and endings, and with D3 chose the arrangement, and but for magnetic metals and some other magnets set the film's thinning and inner displacements and each slab's far face, which DFT holds as they are. r²SCAN+rVV10 in our DFT code (PAW, 480 eV, dipole correction) relaxed up to 6 Å on each side of the interface, and the same atoms of each slab alone, for up to three pairs of endings. The values are those of the pair with the highest work of separation less the cost of its two cuts, which is the potential's less what the bare slabs gain in DFT.", "check_against_measurements": {"summary": "The works were compared with published values for 30 pairs. The 6 pairs of solid elements, whose values rest on estimated surface energies, were 0.27 J/m² off (root mean square), but the 24 of a metal on a carbide, nitride or boride, mostly measured as liquid drops and then raised by 28% (the median by which the solid metals' calculated surface energies exceed their liquids' measured surface tensions), were 1.3 J/m² too high on average, and their differences hardly beat predicting none (1.15 against 1.26 J/m²). The work functions of 41 faces, nearly all of elements, were 0.31 eV off, and 0.11 eV too low on average. Works between other compounds, and the distance, are unchecked. About a fifth of the library was added after this comparison: most of its magnets, ordered alloys and semimetals, every crystal of over 24 atoms, and those with Pr, Nd or a noble gas.", "properties": {"work of separation": {"bar": "missed, with an error in a change of 1.18 J/m², against a bar of 0.45 and 1.44 for predicting no change", "least_change_taken_as_resolved": "1.45 J/m²"}, "contact potential": {"bar": "missed, with an error in a change of 0.41 eV, against a bar of 0.30 and 0.82 for predicting no change", "least_change_taken_as_resolved": "0.45 eV"}}}, "warnings": ["Nothing tests how far the two crystals would react in time, or whether this interface could be grown. Other faces, endings or oxygen contents can give very different values."], "substrate": {"formula": "Co", "space_group": "Fm-3m", "lattice_lengths_A": [3.502, 3.502, 3.502], "face": "(111)", "cells_in_the_ending": 1, "outer_planes_before_relaxing": "Co, Co at 2.0 Å", "bare_work_function_eV": 5.16}, "film": {"formula": "ScSi", "space_group": "Cmcm", "lattice_lengths_A": [3.986, 9.885, 3.663], "face": "(111)", "cells_in_the_ending": 1, "outer_planes_before_relaxing": "ScSi, ScSi at 0.8 Å, ScSi at 2.7 Å", "on_the_relaxed_bare_face": "each element's outermost atom lies at a depth of 0.0 Å for Si and 0.3 Å for Sc", "note": "The lattice lengths are the unstrained crystal's, and the bare levels the strained film's.", "bare_work_function_eV": 4.09}, "fit": "2 cells of ScSi(111) on 11 of Co(111), with [11-2] along [2-31], in 58.4 Å² and 106 atoms; the film is strained by +5.0% and +0.3% in the plane and −0.4% along its normal", "values": {"work_of_separation_J_per_m2": 3.43, "shortest_distance_across_A": 2.24, "contact_potential_eV": -1.07}, "standard_errors": {}, "definitions": {"work_of_separation_J_per_m2": "The energy to part the interface into two relaxed slabs, with the film still strained.", "shortest_distance_across_A": "The shortest distance between an atom of the substrate and one of the film.", "contact_potential_eV": "The film's work function less the substrate's, on the bare faces that join."}, "search": ["the learned potential PET-MAD, with D3's dispersion, relaxed 32 placings, and has a work of separation of 4.25 J/m² for this one", "ScSi ends, before relaxing and in one cell of its face, in ScSi, ScSi at 0.8 Å, ScSi at 2.7 Å", "the potential has no spin, and was given Ni in place of Co", "in the search, ferromagnetic Co kept its bulk's structure throughout"], "other_endings": [], "bonding": "shortest distance across 2.24 Å (Si–Co, the film's atom first); contacts within 1.17 times their covalent radii and 0.7 Å of both atoms' shortest: Si–Co 17.1 per nm² at 2.24–2.74 Å, Sc–Co 18.8 per nm² at 2.42–2.93 Å", "structure": {"cell_A": [[-1.238, 6.434, 0.0], [-8.668, -2.145, 0.0], [0.0, 0.0, 36.0]], "symbols": "Co Co Co Co Co Co Co Co Co Co Co Co Co Co Co Co Co Co Co Co Co Co Co Co Co Co Co Co Co Co Co Co Co Co Co Co Co Co Co Co Co Co Co Co Co Co Co Co Co Co Co Co Co Co Co Co Co Co Co Co Co Co Co Co Co Co Si Sc Sc Si Si Sc Sc Si Si Sc Sc Si Si Sc Sc Si Si Sc Sc Si Si Sc Sc Si Si Sc Sc Si Si Sc Sc Si Si Sc Sc Si Si Sc Sc Si", "substrate_atoms": 66, "positions_from_the_learned_potential_A": [[-6.19, 0.71, 6.53], [-7.43, 1.43, 8.55], [-7.43, 0.0, 10.57], [-6.19, 0.71, 12.59], [-7.43, 1.43, 14.61], [-7.43, 0.0, 16.64], [-7.43, 2.86, 6.53], [-8.67, 3.57, 8.55], [-8.67, 2.14, 10.57], [-7.43, 2.86, 12.59], [-8.67, 3.57, 14.61], [-8.67, 2.14, 16.64], [-3.71, 0.71, 6.53], [-4.95, 1.43, 8.55], [-4.95, 0.0, 10.57], [-3.71, 0.71, 12.59], [-4.95, 1.43, 14.61], [-4.95, 0.0, 16.64], [-4.95, 2.86, 6.53], [-6.19, 3.57, 8.55], [-6.19, 2.14, 10.57], [-4.95, 2.86, 12.59], [-6.19, 3.57, 14.61], [-6.19, 2.14, 16.64], [-6.19, 5.0, 6.53], [-6.19, -0.71, 8.55], [-7.43, 4.29, 10.57], [-6.19, 5.0, 12.59], [-6.19, -0.71, 14.61], [-7.43, 4.29, 16.64], [-1.24, 0.71, 6.53], [-2.48, 1.43, 8.55], [-2.48, 0.0, 10.57], [-1.24, 0.71, 12.59], [-2.48, 1.43, 14.61], [-2.48, 0.0, 16.64], [-2.48, 2.86, 6.53], [-3.71, 3.57, 8.55], [-3.71, 2.14, 10.57], [-2.48, 2.86, 12.59], [-3.71, 3.57, 14.61], [-3.71, 2.14, 16.64], [-3.71, 5.0, 6.53], [-3.71, -0.71, 8.55], [-4.95, 4.29, 10.57], [-3.71, 5.0, 12.59], [-3.71, -0.71, 14.61], [-4.95, 4.29, 16.64], [-7.43, -1.43, 6.53], [-8.67, -0.71, 8.55], [0.0, 0.0, 10.57], [-7.43, -1.43, 12.59], [-8.67, -0.71, 14.61], [0.0, 0.0, 16.64], [-8.67, 0.71, 6.53], [-1.24, 3.57, 8.55], [-1.24, 2.14, 10.57], [-8.67, 0.71, 12.59], [-1.24, 3.57, 14.61], [-1.24, 2.14, 16.64], [-1.24, 5.0, 6.53], [-2.48, 5.72, 8.55], [-2.48, 4.29, 10.57], [-1.24, 5.0, 12.59], [-2.48, 5.72, 14.61], [-2.48, 4.29, 16.64], [-2.7, 4.09, 29.47], [-9.03, 3.79, 29.18], [-0.53, 2.49, 28.69], [-1.91, -0.1, 28.68], [-0.26, 0.14, 26.84], [-2.89, 4.06, 26.71], [-3.13, 0.56, 26.15], [-0.84, 2.34, 25.98], [-4.06, 4.67, 24.29], [-0.55, 0.02, 24.14], [-1.99, 2.96, 23.56], [-3.43, 0.45, 23.41], [-1.72, 0.63, 21.7], [-4.4, 4.58, 21.54], [-9.59, 3.2, 21.04], [-2.25, 2.82, 20.88], [-5.63, 5.3, 18.73], [-2.03, 0.63, 18.92], [-7.22, -0.86, 18.67], [-1.23, 5.27, 18.41], [-6.41, -0.2, 29.47], [-4.08, 1.65, 29.18], [-5.48, 4.63, 28.69], [-6.86, 2.04, 28.68], [-5.21, 2.29, 26.84], [-6.6, -0.23, 26.71], [-8.08, 2.7, 26.15], [-5.79, 4.48, 25.98], [-7.78, 0.38, 24.29], [-5.51, 2.16, 24.14], [-5.7, -1.33, 23.56], [-8.38, 2.59, 23.41], [-6.67, 2.77, 21.7], [-8.11, 0.27, 21.52], [-4.61, 1.07, 21.0], [-5.96, -1.47, 20.87], [-0.6, 3.03, 18.8], [-7.08, 2.74, 18.94], [-3.5, 3.6, 18.69], [-4.9, 1.27, 18.37]], "relaxed_positions_A": [[-6.19, 0.71, 6.53], [-7.43, 1.43, 8.55], [-7.43, 0.0, 10.57], [-6.19, 0.71, 12.58], [-7.43, 1.47, 14.55], [-7.45, 0.05, 16.41], [-7.43, 2.86, 6.53], [-8.67, 3.57, 8.55], [-8.67, 2.14, 10.57], [-7.42, 2.87, 12.57], [-8.67, 3.57, 14.62], [-8.63, 2.13, 16.67], [-3.71, 0.71, 6.53], [-4.95, 1.43, 8.55], [-4.95, 0.0, 10.57], [-3.71, 0.71, 12.59], [-4.94, 1.39, 14.62], [-4.98, -0.12, 16.59], [-4.95, 2.86, 6.53], [-6.19, 3.57, 8.55], [-6.19, 2.14, 10.57], [-4.95, 2.85, 12.6], [-6.19, 3.56, 14.61], [-6.15, 2.09, 16.59], [-6.19, 5.0, 6.53], [-6.19, -0.71, 8.55], [-7.43, 4.29, 10.57], [-6.19, 5.0, 12.57], [-6.19, -0.75, 14.57], [-7.42, 4.25, 16.63], [-1.24, 0.71, 6.53], [-2.48, 1.43, 8.55], [-2.48, 0.0, 10.57], [-1.24, 0.71, 12.56], [-2.45, 1.42, 14.63], [-2.5, -0.06, 16.56], [-2.48, 2.86, 6.53], [-3.71, 3.57, 8.55], [-3.71, 2.14, 10.57], [-2.47, 2.86, 12.6], [-3.71, 3.56, 14.64], [-3.68, 2.08, 16.59], [-3.71, 5.0, 6.53], [-3.71, -0.71, 8.55], [-4.95, 4.29, 10.57], [-3.71, 4.99, 12.57], [-3.72, -0.74, 14.58], [-4.97, 4.24, 16.65], [-7.43, -1.43, 6.53], [-8.67, -0.71, 8.55], [0.0, 0.0, 10.57], [-7.43, -1.43, 12.58], [-8.69, -0.7, 14.56], [-0.01, 0.09, 16.53], [-8.67, 0.71, 6.53], [-1.24, 3.57, 8.55], [-1.24, 2.14, 10.57], [-8.67, 0.72, 12.57], [-1.22, 3.56, 14.64], [-1.24, 2.16, 16.75], [-1.24, 5.0, 6.53], [-2.48, 5.72, 8.55], [-2.48, 4.29, 10.57], [-1.23, 5.0, 12.59], [-2.47, 5.72, 14.57], [-2.44, 4.34, 16.55], [-2.73, 4.09, 29.59], [-9.06, 3.8, 29.3], [-0.57, 2.49, 28.8], [-1.94, -0.1, 28.79], [-0.3, 0.15, 26.95], [-2.92, 4.06, 26.82], [-3.16, 0.56, 26.26], [-0.87, 2.34, 26.09], [-4.1, 4.68, 24.4], [-0.59, 0.02, 24.25], [-2.02, 2.96, 23.67], [-3.46, 0.45, 23.52], [-1.73, 0.64, 21.8], [-4.43, 4.61, 21.63], [-9.58, 3.22, 21.1], [-2.3, 2.85, 20.99], [-5.63, 5.29, 18.88], [-2.02, 0.63, 19.05], [-7.23, -0.75, 18.68], [-1.19, 5.35, 18.44], [-6.45, -0.2, 29.59], [-4.11, 1.65, 29.3], [-5.52, 4.64, 28.8], [-6.9, 2.05, 28.79], [-5.25, 2.29, 26.95], [-6.64, -0.23, 26.82], [-8.12, 2.71, 26.26], [-5.82, 4.49, 26.09], [-7.81, 0.39, 24.4], [-5.54, 2.17, 24.25], [-5.73, -1.33, 23.67], [-8.42, 2.6, 23.52], [-6.68, 2.8, 21.8], [-8.13, 0.31, 21.63], [-4.61, 1.09, 21.09], [-6.02, -1.43, 20.94], [-0.63, 3.1, 19.05], [-7.04, 2.76, 19.04], [-3.47, 3.58, 18.75], [-4.87, 1.22, 18.44]], "largest_force_eV_per_A": 0.061}, "run_times": ["structure search with the learned potential PET-MAD and D3 (106 atoms): 137 s on 16 vCPUs (AMD EPYC).", "r²SCAN+rVV10 relaxation of a slab in our DFT code, 3 runs (40 to 106 atoms): 38 to 1,032 s each on 16 vCPUs (AMD EPYC, Intel Xeon).", "r²SCAN+rVV10 single point of a slab in our DFT code (106 atoms): 418 s on 60 vCPUs (AMD EPYC).", "r²SCAN+rVV10 single point of a slab in our DFT code, 2 runs (40 to 66 atoms): 24 to 123 s each on 16 vCPUs (AMD EPYC)."]}